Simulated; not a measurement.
{"material": "amorphous SiO₂/largely crystalline HfO₂ with an oxide layer of 50% B and 50% La", "family": "dipole layers between amorphous silica and largely crystalline hafnia", "design": {"dopant": "B", "codopant": "La", "share": 50}, "added_cations_1e14_per_cm2": {"B": 3.63, "La": 3.63}, "method": "Learned potentials made this structure. NEP89 quenched the two films, and PET-MAD relaxed them, and then, with every mass set to 25 u, melted the middle of the stack at 5000 K, held it at 3200 K for 4.5 ps, cooled it to 1400 K in 9 ps and then to 100 K, and relaxed it. r²SCAN at 500 eV (PAW, Γ point, dipole correction) then relaxed it for up to 12 steps, towards 0.12 eV/Å. Atoms tagged 0 stayed where the potentials put them, and those tagged 2 moved as one body. The undoped stacks' and crystalline oxides' values were calculated beforehand in the DFT code, with the same PAW files. A threshold shift is the vacuum step of a blank, which is the same stack with a layer of HfO₂, less this stack's.", "check_against_measurements": "This method missed its check: for six elements, differences between mean shifts were 0.32 V off, where 0.25 was allowed and predicting no change gives 0.44. That supports a large change's direction, and not its size. The other quantities are unchecked.", "limits": "There is no silicon channel, gate metal or fixed charge, and the layer was put at the interface by hand. The potentials have no explicit long-range electrostatics. PET-MAD's energies favour large dipoles more than r²SCAN's do, so it probably exaggerates differences between layers. The slab's free faces can set its gap. The melt's height is fixed by an assumed volume for each oxide, which the added thickness mostly repeats.", "note": "This is one small glass. Its step scatters from glass to glass by 0.6 to 1.2 V, depending on the layer, so only the mean of many is a prediction. A state's shares are as the DFT code divides it among the atoms, and another division would give other shares.", "zero_of_the_shifts": "The blank only adds HfO₂ to HfO₂, which should shift nothing, yet its vacuum step lies 0.26 ± 0.05 V from that of the stack with no layer, for an unknown cause. So the zero of these shifts is unsure by about that much, and those from the blank were mostly more negative than the measured ones.", "threshold_shift_of_all_cells_V": {"mean": -0.439, "standard_error": 0.071, "cells": 127, "mean_from_the_stack_with_no_layer": -0.179}, "r2SCAN": {"vacuum_step_hafnia_less_silica_eV": -0.75, "slab_gap_eV": 4.353, "highest_filled_state_shares": {"O": 0.95, "Si": 0.0, "Hf": 0.05, "B": 0.0, "La": 0.0}, "lowest_empty_state_shares": {"O": 0.28, "Si": 0.02, "Hf": 0.02, "B": 0.01, "La": 0.66}, "threshold_shift_V": -1.174, "largest_force_left_eV_per_angstrom": 0.091, "dopants": {"B": {"effective_coordination_number": 2.98, "oxygen_bond_angstrom": 1.371, "share_of_its_oxygens_on_Si": 0.5, "share_of_its_oxygens_on_Hf": 0.42}, "La": {"effective_coordination_number": 4.83, "oxygen_bond_angstrom": 2.401, "share_of_its_oxygens_on_Si": 0.31, "share_of_its_oxygens_on_Hf": 0.62}}, "Si_O_Si_bridges": 41, "oxygens_on_one_Si": 15, "O_O_bonds": 0}, "structure_from_the_learned_potentials": {"cell_angstrom": [10.5, 10.5, 29.0], "elements": "O O O O O Si O Si O O O O Si O Si O Si O Si O O O O Si O Si Si Si O Si O O O Si O Si Si O Si Si O O Si O O Si O Si O O O O O O O Si Si O O O O Si O O O O O O Si O O Si O O O O Hf O Hf Hf Hf Hf O O O O O O O Hf O O O O O O Hf O Hf Hf O O O O O O Hf O O O O Hf O Hf O O O Hf O Hf O O O O Hf O O O O O Hf Hf Hf O O Hf Hf O O Hf O Hf Hf Hf B O O La La La O O O B B La O O O O B O O O", "tags": "11101000101010011001111111101001000111111101001000110011101000000100001011211122222121222121112122121111212211212121222222112212221211111211211211111111111111111111", "positions_angstrom": [[4.78, 1.196, 10.689], [2.485, 7.506, 9.748], [6.131, 5.392, 11.701], [7.817, 4.798, 8.037], [0.673, 4.273, 11.969], [1.522, 1.25, 6.286], [5.402, 3.393, 7.78], [4.64, 0.647, 6.418], [4.938, 7.559, 10.622], [2.52, 8.545, 5.466], [4.232, 4.54, 9.831], [1.077, 5.396, 6.767], [4.82, 0.094, 9.484], [9.558, 6.74, 7.998], [8.636, 4.002, 6.881], [9.692, 0.883, 9.497], [3.406, 7.323, 11.07], [3.071, 0.876, 6.172], [10.462, 2.067, 8.64], [2.612, 8.246, 12.169], [0.404, 6.95, 11.677], [7.253, 3.574, 17.643], [7.047, 8.703, 15.177], [10.123, 5.527, 11.779], [10.401, 1.676, 11.875], [0.939, 8.38, 12.262], [5.797, 9.185, 14.187], [1.106, 8.886, 6.184], [4.248, 0.644, 18.286], [4.436, 5.568, 5.785], [0.708, 10.421, 5.724], [0.649, 3.022, 9.746], [4.964, 9.688, 5.784], [10.241, 6.297, 6.579], [1.336, 2.779, 5.681], [6.45, 8.011, 10.208], [4.703, 4.808, 11.362], [8.38, 0.006, 11.616], [3.966, 1.961, 11.892], [9.847, 0.377, 11.06], [3.493, 5.871, 11.854], [9.315, 5.33, 10.341], [2.011, 4.146, 6.313], [0.337, 9.598, 11.33], [1.316, 8.785, 7.81], [4.153, 4.334, 8.265], [2.408, 2.199, 11.53], [5.995, 3.208, 6.256], [0.04, 7.7, 5.801], [4.352, 5.691, 7.406], [7.346, 8.333, 11.573], [0.707, 8.498, 13.836], [7.597, 3.036, 6.15], [9.241, 5.176, 5.912], [3.276, 10.004, 9.566], [0.934, 2.814, 11.318], [5.557, 1.697, 18.816], [9.753, 3.099, 7.622], [7.373, 6.957, 9.394], [5.626, 4.54, 5.391], [3.855, 8.33, 7.705], [4.02, 8.399, 6.076], [4.667, 7.1, 5.339], [5.421, 1.825, 5.652], [1.115, 1.322, 7.832], [6.064, 9.524, 9.647], [2.792, 3.655, 7.666], [5.012, 0.698, 8.002], [2.661, 8.774, 8.728], [3.067, 4.83, 5.271], [6.957, 8.662, 17.618], [8.626, 5.834, 8.967], [4.05, 5.584, 18.051], [5.82, 2.994, 19.907], [2.24, 2.052, 23.727], [4.868, 10.251, 14.96], [5.618, 7.038, 18.496], [9.018, 8.479, 19.607], [7.49, 8.449, 23.3], [2.238, 5.863, 22.205], [0.49, 8.45, 23.303], [0.49, 3.199, 23.302], [7.49, 6.976, 21.912], [9.122, 0.505, 20.096], [0.489, 9.701, 21.718], [2.205, 0.135, 20.024], [0.49, 1.728, 21.913], [5.741, 7.304, 23.726], [0.49, 4.451, 21.72], [5.799, 3.632, 16.151], [9.238, 9.743, 23.674], [2.273, 5.564, 20.043], [2.453, 3.049, 19.462], [9.34, 5.535, 20.103], [9.239, 2.052, 23.726], [6.968, 1.056, 18.18], [3.99, 8.449, 23.304], [7.489, 1.726, 21.912], [4.049, 9.68, 19.677], [5.739, 5.863, 22.204], [5.494, 2.03, 15.072], [0.759, 8.029, 18.658], [7.1, 4.674, 15.08], [7.496, 6.134, 18.415], [2.239, 7.302, 23.729], [5.668, 5.616, 20.069], [5.739, 0.614, 22.202], [9.24, 7.302, 23.728], [5.848, 8.523, 19.845], [9.502, 6.987, 16.527], [3.988, 4.449, 21.721], [7.506, 9.783, 19.408], [7.489, 9.7, 21.717], [2.224, 6.65, 18.211], [3.988, 9.699, 21.719], [1.53, 10.367, 17.496], [2.237, 9.744, 23.677], [2.239, 0.614, 22.203], [0.49, 6.977, 21.913], [9.24, 0.614, 22.201], [5.739, 2.053, 23.727], [5.739, 4.495, 23.679], [5.696, 7.155, 16.393], [4.688, 2.895, 17.863], [7.489, 3.198, 23.303], [3.99, 1.727, 21.914], [9.074, 3.183, 19.478], [3.989, 6.976, 21.916], [7.487, 4.45, 21.72], [2.236, 4.494, 23.68], [7.457, 4.399, 19.531], [9.24, 5.863, 22.204], [8.93, 1.87, 17.882], [2.065, 7.301, 16.305], [0.46, 1.993, 18.591], [0.273, 10.004, 19.304], [4.079, 4.243, 19.575], [9.239, 4.492, 23.676], [9.389, 10.333, 17.708], [2.393, 1.631, 17.894], [5.74, 9.744, 23.676], [0.512, 3.928, 19.629], [9.429, 6.849, 18.546], [3.99, 3.198, 23.304], [7.438, 9.641, 12.054], [3.652, 8.044, 18.65], [2.404, 2.774, 16.272], [3.089, 6.63, 14.485], [7.031, 6.274, 13.548], [9.781, 4.71, 15.56], [9.221, 5.534, 13.112], [4.091, 1.169, 13.287], [5.708, 0.5, 20.118], [4.823, 1.047, 14.447], [2.676, 3.93, 15.593], [0.239, 8.938, 16.086], [0.506, 5.251, 18.068], [5.068, 7.84, 13.706], [3.982, 4.459, 15.459], [4.575, 3.425, 12.169], [6.603, 8.181, 16.398], [9.462, 2.65, 16.203], [1.682, 4.693, 15.023], [6.568, 10.034, 13.017]]}, "structure_after_r2SCAN": {"cell_angstrom": [10.5, 10.5, 29.0], "elements": "O O O O O Si O Si O O O O Si O Si O Si O Si O O O O Si O Si Si Si O Si O O O Si O Si Si O Si Si O O Si O O Si O Si O O O O O O O Si Si O O O O Si O O O O O O Si O O Si O O O O Hf O Hf Hf Hf Hf O O O O O O O Hf O O O O O O Hf O Hf Hf O O O O O O Hf O O O O Hf O Hf O O O Hf O Hf O O O O Hf O O O O O Hf Hf Hf O O Hf Hf O O Hf O Hf Hf Hf B O O La La La O O O B B La O O O O B O O O", "tags": "11101000101010011001111111101001000111111101001000110011101000000100001011211122222121222121112122121111212211212121222222112212221211111211211211111111111111111111", "positions_angstrom": [[4.843, 1.206, 10.651], [2.506, 7.524, 9.772], [6.161, 5.42, 11.614], [7.817, 4.798, 8.037], [0.725, 4.27, 11.912], [1.522, 1.25, 6.286], [5.402, 3.393, 7.78], [4.64, 0.647, 6.418], [4.931, 7.601, 10.614], [2.52, 8.545, 5.466], [4.217, 4.541, 9.827], [1.077, 5.396, 6.767], [4.837, 0.084, 9.474], [9.558, 6.74, 7.998], [8.636, 4.002, 6.881], [9.643, 0.92, 9.468], [3.411, 7.348, 11.119], [3.071, 0.876, 6.172], [10.462, 2.067, 8.64], [2.54, 8.238, 12.202], [0.39, 6.943, 11.579], [7.027, 3.454, 17.48], [6.86, 8.59, 15.045], [10.164, 5.504, 11.717], [10.495, 1.639, 11.828], [0.869, 8.406, 12.127], [5.694, 9.124, 13.98], [1.106, 8.886, 6.184], [3.854, 0.659, 18.082], [4.436, 5.568, 5.785], [0.708, 10.421, 5.724], [0.656, 3.039, 9.707], [4.964, 9.688, 5.784], [10.241, 6.297, 6.579], [1.336, 2.779, 5.681], [6.451, 8.01, 10.191], [4.725, 4.823, 11.344], [8.454, 0.004, 11.639], [4.0, 1.983, 11.817], [9.888, 0.37, 10.998], [3.521, 5.875, 11.863], [9.318, 5.289, 10.313], [2.011, 4.146, 6.313], [0.39, 9.581, 11.068], [1.316, 8.785, 7.81], [4.153, 4.334, 8.265], [2.474, 2.251, 11.39], [5.995, 3.208, 6.256], [0.04, 7.7, 5.801], [4.352, 5.691, 7.406], [7.395, 8.35, 11.521], [0.334, 8.714, 13.588], [7.597, 3.036, 6.15], [9.241, 5.176, 5.912], [3.289, 10.011, 9.552], [0.981, 2.814, 11.263], [5.193, 1.662, 18.6], [9.753, 3.099, 7.622], [7.374, 6.953, 9.379], [5.626, 4.54, 5.391], [3.855, 8.33, 7.705], [4.02, 8.399, 6.076], [4.667, 7.1, 5.339], [5.421, 1.825, 5.652], [1.115, 1.322, 7.832], [6.087, 9.524, 9.62], [2.792, 3.655, 7.666], [5.012, 0.698, 8.002], [2.661, 8.774, 8.728], [3.067, 4.83, 5.271], [6.6, 8.575, 17.447], [8.626, 5.834, 8.967], [3.636, 5.559, 17.795], [5.434, 2.941, 19.714], [1.823, 1.997, 23.496], [4.71, 10.119, 14.774], [5.194, 7.003, 18.314], [8.604, 8.416, 19.372], [7.073, 8.395, 23.069], [1.822, 5.808, 21.974], [0.073, 8.396, 23.072], [0.073, 3.144, 23.072], [7.073, 6.922, 21.681], [8.731, 0.442, 19.86], [0.072, 9.646, 21.487], [1.786, 0.088, 19.794], [0.074, 1.673, 21.682], [5.324, 7.25, 23.496], [0.073, 4.396, 21.489], [5.661, 3.492, 15.942], [8.821, 9.689, 23.443], [1.851, 5.5, 19.805], [2.096, 3.002, 19.209], [8.933, 5.508, 19.846], [8.822, 1.997, 23.495], [6.596, 0.982, 17.984], [3.574, 8.394, 23.073], [7.072, 1.672, 21.681], [3.626, 9.663, 19.45], [5.322, 5.808, 21.974], [5.505, 1.846, 14.923], [0.33, 7.967, 18.398], [6.844, 4.71, 14.94], [7.052, 6.048, 18.155], [1.822, 7.248, 23.498], [5.257, 5.574, 19.838], [5.322, 0.559, 21.971], [8.823, 7.248, 23.497], [5.419, 8.487, 19.632], [9.128, 6.918, 16.254], [3.571, 4.394, 21.49], [7.099, 9.737, 19.222], [7.072, 9.645, 21.486], [1.806, 6.61, 17.998], [3.571, 9.644, 21.488], [1.171, 10.311, 17.28], [1.82, 9.69, 23.446], [1.822, 0.559, 21.972], [0.073, 6.922, 21.682], [8.823, 0.56, 21.97], [5.322, 1.999, 23.496], [5.322, 4.44, 23.448], [5.207, 7.239, 16.168], [4.434, 2.9, 17.615], [7.072, 3.144, 23.072], [3.573, 1.672, 21.683], [8.711, 3.112, 19.356], [3.572, 6.921, 21.685], [7.07, 4.395, 21.488], [1.82, 4.439, 23.449], [7.1, 4.335, 19.332], [8.823, 5.809, 21.973], [8.58, 1.827, 17.692], [1.729, 7.24, 16.078], [0.086, 2.012, 18.34], [-0.136, 9.9, 19.08], [3.702, 4.194, 19.326], [8.822, 4.438, 23.445], [9.055, 10.291, 17.474], [1.982, 1.572, 17.66], [5.323, 9.69, 23.445], [0.134, 3.885, 19.414], [8.976, 6.807, 18.267], [3.573, 3.144, 23.073], [7.474, 9.657, 12.006], [3.221, 8.001, 18.475], [2.138, 2.641, 15.992], [3.238, 6.529, 14.596], [7.106, 6.307, 13.452], [9.742, 4.615, 15.426], [9.259, 5.488, 13.047], [3.992, 1.139, 13.182], [5.3, 0.453, 19.896], [4.739, 0.933, 14.309], [2.515, 3.797, 15.361], [-0.085, 8.903, 15.837], [0.103, 5.189, 17.817], [5.029, 7.788, 13.422], [3.849, 4.235, 15.241], [4.638, 3.424, 12.14], [6.25, 8.144, 16.221], [9.153, 2.589, 16.006], [1.595, 4.664, 14.844], [6.543, 10.04, 12.923]]}, "run_times": ["melt and quench of 2 cells with the learned potential PET-MAD, 64 runs (164 atoms): 2,577 to 6,967 s each on 4 vCPUs (AMD EPYC, Intel Xeon).", "r²SCAN relaxation, 128 runs (164 atoms): 108 to 1,309 s each on 16 vCPUs (AMD EPYC, Intel Xeon).", "HSE06 single point, 4 runs (164 atoms): 462 to 639 s each on 16 vCPUs (AMD EPYC)."]}